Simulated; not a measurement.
{"formula": "Nd2(XeF2)5(AsF6)6", "space_group": "C2/m", "property": "electric field gradients and quadrupole couplings", "method": {"name": "r²SCAN+rVV10", "program": "our DFT code", "known_error": "In our tests on 74 crystals, 83 quadrupole couplings of various elements lay typically 10% from the measured ones, and within 25% four times in five, though small ones can be far off."}, "notes": ["The gradients are for atoms at rest. Vzz is the tensor's principal value of largest size. A coupling is the size of eQVzz/h, for the isotope's tabulated quadrupole moment Q (Stone, IAEA, INDC(NDS)-0833, 2021). A site's number counts its element's sites in the structure's order.", "Spin–orbit coupling is left out, which can move the gradients at and beside Xe. In our tests it moved some heavy elements' by next to nothing, and Bi's in Bi₂Se₃ by over half.", "Any hyperfine field from the 4f moments of Nd is left out.", "The remaining notes are on the crystal's structure and ground state.", "Nd is calculated as trivalent, with its 4f electrons held in the core, so their moment and levels are left out. Its PAW file is pslibrary's, regenerated with an added f projector that was set by agreement with VASP.", "The gap in r²SCAN+rVV10 is usually too narrow, but the 4f levels that are left out, above all Pr's and Tb's, can really lie inside a wide gap, and make the real one narrower still.", "With spin–orbit coupling a gap in r²SCAN+rVV10 is usually too narrow, so it needn't be nearer the real one than the gap without.", "The ground state's values with spin–orbit coupling are our DFT code's without it, plus the changes that VASP finds in r²SCAN, since our DFT code can't add it with our PAW files that hold 4f electrons in the core."], "caution": "The crystal's structure or ground state is in some doubt; see the notes after the results.", "structure": {"cell": {"a": 34.478, "b": 5.804, "c": 9.942, "beta": 103.99}, "sites": [["Nd", "4i", 0.1179, 0, 0.3013], ["As", "4i", 0.3223, 0, 0.4415], ["As", "4i", 0.3679, 0, 0.9723], ["As", "4i", 0.4657, 0, 0.6741], ["Xe", "2a", 0, 0, 0], ["Xe", "4i", 0.0922, 0, 0.7049], ["Xe", "4i", 0.2247, 0, 0.1286], ["F", "4i", 0.0533, 0, 0.1377], ["F", "4i", 0.0717, 0, 0.8715], ["F", "4i", 0.1173, 0, 0.5346], ["F", "4i", 0.1771, 0, 0.2248], ["F", "4i", 0.2685, 0, 0.035], ["F", "4i", 0.2765, 0, 0.4795], ["F", "4i", 0.3246, 0, 0.8427], ["F", "4i", 0.3703, 0, 0.4199], ["F", "4i", 0.4132, 0, 0.0903], ["F", "4i", 0.4593, 0, 0.4984], ["F", "4i", 0.4662, 0, 0.8481], ["F", "8j", 0.0002, 0.282, 0.698], ["F", "8j", 0.0738, 0.2897, 0.3506], ["F", "8j", 0.1125, 0.2902, 0.126], ["F", "8j", 0.1498, 0.2831, 0.9417], ["F", "8j", 0.1619, 0.2905, 0.4221], ["F", "8j", 0.1914, 0.2831, 0.6775]], "relaxed_in": "r²SCAN+rVV10", "starting_structure": "a measured one from the Crystallography Open Database"}, "values": {"sites": {"Nd": {"Vzz_1e21_V_per_m2": null}, "As1": {"Vzz_1e21_V_per_m2": -5.94, "asymmetry": 0.35, "Vzz_axis": "towards a neighbouring F", "isotope": "75As", "quadrupole_coupling_size_MHz": 44.7, "highest_NQR_line_MHz": 22.8}, "As2": {"Vzz_1e21_V_per_m2": -5.64, "asymmetry": 0.36, "Vzz_axis": "towards a neighbouring F", "isotope": "75As", "quadrupole_coupling_size_MHz": 42.4, "highest_NQR_line_MHz": 21.7}, "As3": {"Vzz_1e21_V_per_m2": -5.53, "asymmetry": 0.43, "Vzz_axis": "towards a neighbouring F", "isotope": "75As", "quadrupole_coupling_size_MHz": 41.6, "highest_NQR_line_MHz": 21.4}, "Xe1": {"Vzz_1e21_V_per_m2": 275, "asymmetry": 0.01, "isotope": "131Xe", "quadrupole_coupling_size_MHz": 757, "highest_NQR_line_MHz": 379}, "Xe2": {"Vzz_1e21_V_per_m2": 256, "asymmetry": 0.0, "isotope": "131Xe", "quadrupole_coupling_size_MHz": 705, "highest_NQR_line_MHz": 353}, "Xe3": {"Vzz_1e21_V_per_m2": 257, "asymmetry": 0.0, "isotope": "131Xe", "quadrupole_coupling_size_MHz": 709, "highest_NQR_line_MHz": 355}, "F1": {"Vzz_1e21_V_per_m2": 23.9, "asymmetry": 0.02}, "F2": {"Vzz_1e21_V_per_m2": 28.5, "asymmetry": 0.02}, "F3": {"Vzz_1e21_V_per_m2": 19.4, "asymmetry": 0.08}, "F4": {"Vzz_1e21_V_per_m2": 19.5, "asymmetry": 0.04}, "F5": {"Vzz_1e21_V_per_m2": 28.4, "asymmetry": 0.03}, "F6": {"Vzz_1e21_V_per_m2": 21.5, "asymmetry": 0.03}, "F7": {"Vzz_1e21_V_per_m2": 20.8, "asymmetry": 0.02}, "F8": {"Vzz_1e21_V_per_m2": 20.9, "asymmetry": 0.01}, "F9": {"Vzz_1e21_V_per_m2": 21.4, "asymmetry": 0.01}, "F10": {"Vzz_1e21_V_per_m2": 21.6, "asymmetry": 0.04}, "F11": {"Vzz_1e21_V_per_m2": 20.7, "asymmetry": 0.03}, "F12": {"Vzz_1e21_V_per_m2": 20.7, "asymmetry": 0.03}, "F13": {"Vzz_1e21_V_per_m2": 18.6, "asymmetry": 0.07}, "F14": {"Vzz_1e21_V_per_m2": 18.4, "asymmetry": 0.02}, "F15": {"Vzz_1e21_V_per_m2": 20.2, "asymmetry": 0.02}, "F16": {"Vzz_1e21_V_per_m2": 18.3, "asymmetry": 0.04}, "F17": {"Vzz_1e21_V_per_m2": 20.5, "asymmetry": 0.06}}}, "ground_state": {"method": "r²SCAN+rVV10", "program": "our DFT code", "energy_above_hull_meV_per_atom": 0, "magnetic_order_without_4f_moments": "none"}, "notes_on_the_results": {"notes": ["In 10²¹ V/m², Vzz comes out as −4.0 (asymmetry 0.39) at Nd. That isn't given as a value, since the 4f electrons are frozen as a round shell, which leaves out their own gradient.", "By Löwdin's projections, As1's p orbital along the axis of Vzz holds 0.56 electrons, and the two across it 0.56 each on average; As2's p orbital along the axis of Vzz holds 0.56 electrons, and the two across it 0.56 each on average; As3's p orbital along the axis of Vzz holds 0.56 electrons, and the two across it 0.56 each on average. These counts move charge from anions to cations, so they compare only between sites with like neighbours, and to about 0.03 electron. In our tests an imbalance of under 0.2 electron followed the gradient poorly.", "The remaining notes are on the crystal's structure and ground state.", "The ground state's band edges weren't searched for again with spin–orbit coupling, so its gap with that may be too wide."]}, "run_times": {"this_property": ["Our DFT code, r²SCAN+rVV10 single point with electric field gradients (59 atoms, 48 k-points): 65 s on 16 vCPUs (Intel Xeon).", "Our DFT code, r²SCAN+rVV10 single point (59 atoms, 48 k-points): 60 s on 16 vCPUs (AMD EPYC).", "Together these used 33 vCPU-minutes."]}}